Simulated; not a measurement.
{"formula": "PdGeO4", "space_group": "C2/m", "property": "point defect", "of": {"defect": "interstitial O"}, "method": {"name": "r²SCAN+rVV10 supercell at one k-point, searched from several starting structures in PBEsol, corrected for its size, and set against HSE06's band edges", "program": "VASP 6.6.1, with our DFT code for the band edges and the permittivity, and pydefect 0.10.1 for the correction"}, "notes": ["Charges from +2 to −2 were calculated, in a supercell of 72 atoms whose images lie 9.9 Å apart. There, at one mean-value k-point, away from Γ, VASP relaxed 16 defect structures with PBEsol, and then, with r²SCAN+rVV10, the best at each charge that the defect held. A relaxation stops, often at its first step in the second functional, once it is predicted to gain under 4 meV more in the first or 8 meV in the second, and that gain is counted. One that runs out of steps may have up to 50 meV left. The size correction (after Kumagai and Oba) uses a static permittivity of 3.7 to 14.9 by axis.", "The remaining notes are on the crystal's structure and ground state.", "In our tests on compounds of Rh, Ir, Pd, Pt or Au with oxygen or a halogen, the gap in r²SCAN+rVV10 was typically 30 to 50% narrower than HSE06's, which may itself be too wide."], "caution": "Some of these results are doubtful; see the notes after them.", "structure": {"cell": {"a": 8.943, "b": 2.937, "c": 5.132, "beta": 101}, "sites": [["Pd", "2a", 0, 0, 0], ["Ge", "2d", 0, 0.5, 0.5], ["O", "4i", 0.1097, 0, 0.3792], ["O", "4i", 0.3891, 0, 0.1441]], "relaxed_in": "r²SCAN+rVV10", "starting_structure": "a calculated one from the Alexandria database"}, "values": {"host_band_gap_eV": 3.11, "stable_charges": [2, 1, 0], "transition_levels": [{"charges": "+2/+1", "above_valence_band_eV": 0.41, "below_conduction_band_eV": 2.7}, {"charges": "+1/0", "above_valence_band_eV": 1.14, "below_conduction_band_eV": 1.97}], "formation_energy_with_fermi_level_at_valence_band_top_eV": {"+2": 0.53, "+1": 0.94, "0": 2.08, "-1": 5.44}, "formation_energy_with_fermi_level_in_mid_gap_eV": 2.08, "growth_for_these_energies": {"chemical_potentials_from_elements_at_0_K_eV": {"O": -0.27}, "in_equilibrium_with": ["the phases into which the crystal would decompose, in its place", "solid PdO₂ (structure by analogy)", "solid Pd₂O₃ from OQMD"]}, "unpaired_electrons": {"+2": 0, "+1": 1, "0": 0}, "capture_of_a_carrier": {"charge_before": 1, "captures": "electron", "zero_phonon_line_eV": 1.97, "relaxation_energy_eV": 0.77, "mean_phonon_energy_meV": 56, "huang_rhys_factor": 13.8, "classical_barrier_to_nonradiative_capture_eV": 0.47, "emission_peak_if_radiative_eV": 1.2, "emission_width_at_300_K_eV": 0.55}}, "ground_state": {"method": "r²SCAN+rVV10", "program": "our DFT code", "energy_above_hull_meV_per_atom": 95, "magnetic_order": "none"}, "notes_on_the_results": {"notes": ["Aligned by the mean electrostatic potential, HSE06's valence-band top lies 0.95 eV below r²SCAN+rVV10's, and its conduction-band bottom 0.36 eV above r²SCAN+rVV10's, whose gap is 1.79 eV with the supercell's settings. Unless it is said below, a deep level stays put while those edges move, so its depth changes by that edge's shift.", "No negative state was found to be stable in the gap (though the crossing (0/−1) lies only 0.25 eV inside the conduction band).", "At a charge of 0, it has 1 O at 1.42 Å, and one O atom has moved 0.8 Å away from it. At a charge of +1, with one unpaired electron and 67% of the atoms' spin on two O, it has 1 O at 1.34 Å. At a charge of +2, it has 1 O at 1.30 Å, and one O atom has moved 0.8 Å off its site.", "By these energies the crystal can't form from O₂ at 1000 K and 1 bar (−1.10 eV for O), so, of the growths that its competing phases allow, the one that needs the least of that gas is taken, whether or not it is the best. These energies put the crystal 95 meV per atom above its competing phases of other formulas, so it is taken as level with them, which narrows the chemical potentials' range or fixes them. From its element at 0 K, whatever else that would form, it costs 0.27 eV less.", "At a charge of +1 the defect can capture an electron from the conduction-band bottom, which frees 1.97 eV. The atoms then move, by 4.2 amu^½ Å in mass-weighted distance, and give 0.77 eV to phonons, so the emission peaks at 1.20 eV. Of that relaxation, 0.14 eV is the correction for the cell's size, mostly for the ions' polarisation beyond it. The motion and its forces are only those within the cell. By the forces that set off that motion, the phonons' mean energy is 56 meV, and so the Huang–Rhys factor is 14. That makes the band 0.49 eV wide at half its height in the cold, and 0.55 eV at 300 K. The two states' parabolas cross 0.47 eV up, which is the classical barrier to capture without light. Any error in HSE06's gap passes into these energies. Stiff modes rule the phonons' mean energy, so the Huang–Rhys factor is a lower bound. The electron is taken from its band's edge, though by this method it first traps itself in this crystal, by 0.22 eV, which would lower the zero-phonon line by as much. In our tests in GaN, this method's emission peaks were 0.15 to 0.9 eV too low.", "With the Fermi level at the valence-band top, the formation energy is 10.56 eV at a charge of −2. By these runs that charge is never stable, and in a larger cell the defect may not keep it.", "No growth is in equilibrium with so unstable a crystal. Its own atoms' chemical potentials are on average 0.09 eV higher than those that are used, and one element's may be many times that, which would shift the formation energies, but not the levels.", "At a charge of −1, where it isn't stable, the last carriers may be the band's own, which only so small a cell holds near the defect. The level (+2/+1) lies inside r²SCAN's own valence band, and would leave the gap if it moved with that edge to HSE06's. Each charge's spin was chosen at a k-point that splits degenerate levels, and in PBEsol unless another came close there, so a higher one may be the true one. Only its likeliest places were calculated, so a lower one may have been missed. Only the nearest neighbours are listed, so longer bonds may be left out. In such a compound of Pd, HSE06's gap may be too wide as well as too narrow, and the levels' depths err with it. The edges' error also passes into the formation energies of charged states, and of those with a shallow or localised carrier."], "on_the_method": {"known_error": "This sort of defect wasn't checked systematically, but donors' levels deeper than 0.1 eV were 0.4 eV from measured ones on average, and anion vacancies' 0.6 eV; formation energies were 0.5 eV off for Schottky and Frenkel pairs, nearly all in halides, and a like calculation of neutral oxygen vacancies was 0.8 eV off."}}, "run_times": {"this_property": ["Our DFT code, r²SCAN single point, 2 runs (6 atoms): 5 s (128 k-points) and 9 s (648 k-points) on 4 vCPUs (AMD EPYC).", "Our DFT code, r²SCAN single point with band energies, 3 runs (6 atoms, 128 k-points): from 6 s (bands at 45 k-points) to 8 s (bands at 235 k-points) on 4 vCPUs (AMD EPYC), summing to 20 s.", "Our DFT code, HSE06 single point with band energies (6 atoms, 128 k-points, bands at 4 k-points): 43 s on 16 vCPUs (AMD EPYC).", "Our DFT code, r²SCAN single point with band energies (6 atoms, 288 k-points, bands at 4 k-points): 7 s on 4 vCPUs (AMD EPYC).", "Our DFT code, r²SCAN DFPT Γ-point phonons, permittivity and Born charges with their ground state (6 atoms, 240 k-points, further k-points of its own for the field's response): 17 s on 16 vCPUs (AMD EPYC).", "pydefect, finite-size charge corrections, 16 runs: 2 to 4 s each on 4 vCPUs, summing to 39 s.", "Its runs, timed or not, include those on the perfect crystal, and any on an element, but not those behind its hull of competing phases."]}}